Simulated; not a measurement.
{"material": "amorphous Hf₆₄Al₃₆ oxynitride with 48% N", "family": "amorphous high-κ oxides", "design": {"base": "Al", "second": "Hf", "second_percent": 64, "third": null, "third_percent": 0, "fourth": null, "fourth_percent": 0, "nitrogen": 48}, "nominal_atomic_percent": {"Al": 14.59, "Hf": 25.93, "N": 28.55, "O": 30.93}, "method": "One cell of this glass, which learned potentials quenched from the melt and DFT then relaxed. One cell's values scatter about the glass's. Springs kept the hot anions from pairing. So fast a quench leaves more disorder than a real glass has, and the composition may really crystallise or unmix. VASP then calculated the cells in r²SCAN+rVV10 at one k-point, without spin. A cell counts as relaxed if no force is over 0.15 eV/Å. A learned potential proposes how the ions follow a strain or a field, and directions in which it slides are pinned. That can leave one cell's modulus a fifth too high. The moduli are Voigt's averages, an upper bound. Neighbours are counted within 1.32 times the cation's usual distance to its three nearest anions, and their means are over the cations. The mean bond length averages each kind of bond's median. The formation energy is from the elements' crystals and molecules, whose runs had their own cutoff and k-meshes, with no correction. The electrons' responses are plain r²SCAN's. The spectrum is of independent electrons on a finer mesh, with the empty bands raised by HSE06's shift. Tauc's line is fitted where α is 30,000 to 200,000 per cm, and no gap is given where it ends well below the cells' lowest transitions. The index is at 633 nm, from ε∞ in a finite field, with that spectrum's dispersion.", "check_against_measurements": {"summary": "Against measurements on dense films and bulk glasses of oxides and oxynitrides, this method's mean error, and its root-mean-square error in a change, were: density 1% low and 5% (45 cases); Young's modulus 18% low and 21% (29 cases); index 1% high and 3% (34 cases); dielectric constant κ 3% low and 37% (76 cases); Tauc gap 13% low and 23% (31 cases, and 1 with no value). Over amorphous materials of all sorts, they were 1% high and 2% for 50 bond lengths, and 1% high and 13% for 53 coordination numbers. No formation energy or thermal conductivity was compared.", "properties": {"density": {"bar": "met", "least_change_taken_as_resolved": "12%"}, "Young's modulus": {"bar": "missed, with an error in a change of 21% (23% among films), against a bar of 11% and 64% for predicting no change", "least_change_taken_as_resolved": "26%"}, "refractive index": {"bar": "missed, with an error in a change of 4.1% among films, against a bar of 3.5% and 19% for predicting no change", "least_change_taken_as_resolved": "7%"}, "dielectric constant κ": {"bar": "missed, with an error in a change of 37% (45% among films), against a bar of 15% and 90% for predicting no change", "least_change_taken_as_resolved": "57%"}, "Tauc gap": {"bar": "missed, with an error in a change of 23%, against a bar of 9% and 39% for predicting no change", "least_change_taken_as_resolved": "26%"}, "mean bond length": {"bar": "missed, with an error in a change of 2.7% among films, against a bar of 2% and 22% for predicting no change", "least_change_taken_as_resolved": "4%"}, "mean coordination number": {"bar": "missed, with an error in a change of 13% (15% among films), against a bar of 10% and 69% for predicting no change", "least_change_taken_as_resolved": "17%"}}}, "atoms_in_the_cell": {"Al": 14, "Hf": 26, "N": 28, "O": 31}, "density_g_per_cm3": 8.047, "youngs_modulus_gpa": 160.184, "mean_coordination": 5.3, "mean_bond_length_angstrom": 2.055, "formation_energy_ev_per_atom": -2.586, "static_dielectric_constant": 20.655, "refractive_index": 2.298, "tauc_gap_ev": 3.5, "bulk_modulus_gpa": 144.059, "shear_modulus_gpa": 60.922, "electronic_dielectric_constant": 5.0, "hse06_gap_between_levels_at_gamma_ev": 3.463, "failures": [], "structure_from_the_learned_potential": {"cubic_cell_side_angstrom": 10.702, "positions_angstrom": {"Al": [[3.533, 9.279, 9.966], [3.857, 4.762, 7.547], [2.035, 8.691, 7.364], [7.072, 2.365, 9.539], [3.368, 6.459, 2.006], [0.234, 0.48, 6.614], [9.788, 1.405, 9.377], [1.883, 2.823, 2.367], [6.709, 5.198, 6.569], [6.418, 8.084, 4.642], [5.361, 6.413, 10.186], [8.608, 7.273, 7.477], [4.463, 9.719, 6.738], [0.688, 3.488, 4.598]], "Hf": [[10.469, 0.733, 3.523], [3.701, 3.916, 10.21], [0.748, 6.007, 3.234], [2.955, 8.009, 4.513], [0.731, 6.126, 10.206], [5.753, 8.592, 1.722], [5.562, 2.389, 6.678], [8.494, 10.524, 1.199], [1.563, 3.156, 8.032], [0.459, 6.028, 6.948], [2.962, 1.147, 5.09], [1.774, 0.743, 0.149], [6.776, 9.348, 9.39], [9.474, 3.32, 1.386], [8.853, 2.878, 6.446], [4.141, 4.331, 4.388], [6.147, 4.376, 1.501], [0.758, 8.589, 1.596], [9.526, 8.468, 4.285], [6.811, 1.313, 3.578], [10.351, 8.896, 9.218], [7.623, 5.619, 3.846], [5.343, 1.09, 0.748], [8.697, 4.785, 9.146], [7.894, 10.36, 6.531], [8.524, 6.58, 1.109]], "N": [[2.942, 5.999, 3.801], [9.843, 5.101, 0.256], [3.671, 3.066, 8.318], [7.156, 3.212, 7.917], [9.879, 6.506, 8.631], [5.739, 4.881, 3.413], [1.596, 6.619, 1.377], [7.727, 9.309, 4.883], [6.842, 0.557, 10.097], [4.401, 5.475, 0.855], [3.75, 0.33, 10.545], [9.505, 6.732, 3.095], [8.772, 2.721, 10.194], [9.866, 10.582, 10.371], [10.24, 3.981, 7.656], [6.215, 10.513, 2.253], [8.115, 4.533, 2.174], [2.403, 2.993, 4.118], [1.762, 9.383, 0.038], [8.624, 1.512, 2.522], [7.056, 5.726, 10.607], [10.228, 2.193, 5.016], [6.816, 7.401, 2.906], [7.256, 1.463, 5.713], [5.128, 8.281, 10.338], [5.052, 4.47, 6.241], [9.849, 9.67, 2.532], [8.495, 8.965, 8.2]], "O": [[7.648, 8.676, 0.533], [7.44, 6.019, 7.918], [9.478, 1.047, 7.586], [5.646, 3.011, 10.499], [0.711, 9.844, 7.719], [3.866, 8.157, 2.486], [9.709, 7.296, 6.057], [3.555, 9.111, 8.178], [1.643, 1.59, 6.613], [1.94, 7.365, 6.168], [1.799, 0.334, 3.658], [0.347, 5.123, 5.065], [6.137, 9.773, 7.451], [2.744, 9.734, 5.839], [10.141, 7.782, 0.293], [4.844, 8.59, 5.266], [0.649, 1.665, 1.715], [0.863, 1.756, 9.367], [7.95, 4.401, 5.492], [4.822, 2.18, 4.653], [6.872, 6.684, 5.572], [0.479, 3.985, 2.673], [1.779, 4.458, 9.762], [2.963, 2.666, 1.004], [2.182, 4.866, 7.017], [4.412, 5.647, 8.92], [1.394, 7.498, 8.654], [4.371, 0.773, 6.638], [5.859, 2.447, 2.231], [10.187, 10.235, 5.316], [1.078, 8.124, 3.672]]}}, "structure_relaxed_by_dft": {"cubic_cell_side_angstrom": 10.682, "positions_angstrom": {"Al": [[3.521, 9.239, 9.934], [3.839, 4.779, 7.53], [2.028, 8.663, 7.327], [7.067, 2.325, 9.549], [3.358, 6.427, 1.998], [0.24, 0.461, 6.606], [9.785, 1.398, 9.347], [1.886, 2.795, 2.365], [6.683, 5.267, 6.556], [6.424, 8.131, 4.625], [5.35, 6.382, 10.176], [8.571, 7.272, 7.456], [4.453, 9.701, 6.72], [0.666, 3.47, 4.59]], "Hf": [[10.47, 0.722, 3.505], [3.716, 3.888, 10.176], [0.749, 5.984, 3.242], [2.943, 8.012, 4.484], [0.738, 6.079, 10.193], [5.738, 8.557, 1.709], [5.51, 2.433, 6.721], [8.491, 10.499, 1.16], [1.54, 3.15, 7.987], [0.444, 6.031, 6.933], [2.968, 1.14, 5.07], [1.732, 0.726, 0.144], [6.746, 9.316, 9.36], [9.481, 3.316, 1.385], [8.832, 2.885, 6.437], [4.145, 4.324, 4.389], [6.153, 4.326, 1.523], [0.793, 8.56, 1.587], [9.494, 8.477, 4.258], [6.826, 1.267, 3.598], [10.354, 8.842, 9.197], [7.642, 5.612, 3.861], [5.289, 1.079, 0.768], [8.628, 4.795, 9.163], [7.883, 10.375, 6.531], [8.516, 6.611, 1.129]], "N": [[2.928, 5.986, 3.794], [9.811, 5.092, 0.259], [3.702, 3.056, 8.253], [7.139, 3.213, 7.943], [9.833, 6.504, 8.62], [5.754, 4.889, 3.424], [1.594, 6.591, 1.368], [7.704, 9.411, 4.819], [6.826, 0.524, 10.117], [4.396, 5.436, 0.862], [3.719, 0.306, 10.521], [9.494, 6.713, 3.094], [8.765, 2.698, 10.186], [9.901, 10.565, 10.349], [10.247, 3.971, 7.642], [6.163, 10.472, 2.246], [8.112, 4.521, 2.181], [2.381, 2.984, 4.124], [1.748, 9.323, 10.66], [8.609, 1.466, 2.517], [7.05, 5.723, 10.608], [10.174, 2.177, 4.992], [6.838, 7.41, 2.916], [7.227, 1.492, 5.73], [5.114, 8.248, 10.309], [5.047, 4.53, 6.231], [9.856, 9.644, 2.5], [8.476, 8.968, 8.187]], "O": [[7.63, 8.645, 0.531], [7.378, 6.047, 7.937], [9.466, 1.048, 7.56], [5.642, 2.978, 10.497], [0.717, 9.815, 7.706], [3.83, 8.143, 2.463], [9.688, 7.307, 6.038], [3.551, 9.066, 8.143], [1.626, 1.592, 6.575], [1.934, 7.342, 6.136], [1.85, 0.318, 3.583], [0.319, 5.104, 5.058], [6.125, 9.765, 7.433], [2.718, 9.718, 5.823], [10.14, 7.758, 0.3], [4.838, 8.607, 5.244], [0.63, 1.669, 1.701], [0.876, 1.756, 9.332], [7.931, 4.444, 5.534], [4.792, 2.235, 4.69], [6.922, 6.758, 5.58], [0.487, 3.974, 2.656], [1.789, 4.409, 9.75], [2.973, 2.623, 1.002], [2.173, 4.868, 6.998], [4.394, 5.622, 8.922], [1.38, 7.448, 8.616], [4.359, 0.768, 6.614], [5.836, 2.418, 2.27], [10.21, 10.199, 5.292], [1.053, 8.1, 3.678]]}}, "run_times": ["melt and quench on the learned potential PET-MAD-S 1.6 (with VASP's single points, to correct its pressure), 5 runs (99 to 101 atoms): 5,675 to 7,960 s each on 4 vCPUs (AMD EPYC).", "r²SCAN+rVV10 relaxation in VASP, 6 runs (99 to 101 atoms): 381 to 1,025 s each on 16 vCPUs (AMD EPYC, Intel Xeon).", "r²SCAN response to a field in VASP, 4 runs (99 to 101 atoms): 874 to 1,626 s each on 16 vCPUs (AMD EPYC, Intel Xeon).", "r²SCAN+rVV10 force constants in VASP, 4 runs (99 to 101 atoms): 406 to 815 s each on 16 vCPUs (AMD EPYC, Intel Xeon).", "r²SCAN+rVV10 elastic constants in VASP, 6 runs (99 to 101 atoms): 728 to 1,077 s each on 16 vCPUs (AMD EPYC, Intel Xeon).", "HSE06 levels in VASP, 4 runs (99 to 101 atoms): 244 to 270 s each on 16 vCPUs (AMD EPYC, Intel Xeon).", "r²SCAN optical spectrum in VASP, 4 runs (99 to 101 atoms): 727 to 981 s each on 16 vCPUs (AMD EPYC).", "melt and quench on the learned potential PET-MAD-S 1.6 (99 atoms): 4,198 s on 4 vCPUs (Intel Xeon)."]}